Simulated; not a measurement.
{"formula": "FeCoRh2", "space_group": "P4/mmm", "property": "magnetocrystalline anisotropy and orbital moments", "method": {"name": "r²SCAN with spin–orbit coupling, in the projected form, by second variation, summed by tetrahedra, without the spins' canting", "program": "dft", "known_error": "On 20 ferromagnetic metals in our tests, given their measured structures and orders, it had the measured easy direction for 16 and the anisotropy constant within a factor of two for 10, but another order can reverse its sign. r²SCAN has no unique form for spins that can tilt. On 60 random magnets with small cells, in the DFT code but with smearing, older PAW data and coarser k-meshes, the spin–orbit part in its multicollinear form, which we trust less, differed from the projected form's by a median of 21%, and had the other sign for 6."}, "notes": ["These values belong to the calculated collinear order, which may well not be the real one, and another order would have others.", "The anisotropy field is 2K/M, the magnetic hardness is √(K/μ₀M²), and the bound on the energy product is for a coercivity as large as that field.", "The anisotropy is for 0 K, and includes the dipolar energy. We haven't tested the orbital moments against measurements.", "The remaining notes are on the crystal's structure and ground state.", "r²SCAN puts the magnetic metals Cr, Fe and Co too low in energy beside many of their compounds, so one that has been made can seem unstable, most of all where that element is among its competing phases.", "r²SCAN can give a metal moments that are too large, or that the real one lacks, and can choose the wrong order."], "caution": "The crystal's structure or ground state is in some doubt; see the notes after the results.", "values": {"anisotropy_constant_MJ_per_m3": 0.74, "anisotropy_energy_meV_per_magnetic_atom": 0.12, "easy_axis": "c", "direction_is_clear_of_the_k_point_error": true, "anisotropy_field_T": 1.1, "magnetic_hardness_parameter": 0.57, "bound_on_the_energy_product_kJ_per_m3": 559, "spin_magnetisation_T": 1.68, "orbital_moments_μB": {"spins along c": {"Fe": 0.064, "Co": 0.075, "Rh": 0.072}, "spins along a": {"Fe": 0.063, "Co": 0.08, "Rh": 0.07}}}, "structure": {"cell": {"a": 4.203, "c": 2.984}, "sites": [["Fe", "1a", 0, 0, 0], ["Co", "1c", 0.5, 0.5, 0], ["Rh", "2e", 0, 0.5, 0.5]], "relaxed_in": "r²SCAN", "starting_structure": "a calculated one from the Open Quantum Materials Database"}, "ground_state": {"method": "r²SCAN", "program": "dft", "energy_above_hull_meV_per_atom": 14, "magnetic_order": "ferromagnetic"}, "notes_on_the_results": {"notes": ["Spin–orbit coupling is added to the collinear state by second variation. In r²SCAN the spin moments within atomic spheres are Fe 3.41, Co 2.29, Rh 1.06 μB. The magnetic atoms are taken to be those of Fe and Co.", "The easy axis is c. Spins at right angles to it, along a, cost 0.122 meV per magnetic atom more, so K = 0.74 MJ/m³, to within about 0.04 from the k-points and how they are summed.", "In meV per magnetic atom, the energy along a less that along c is made of +0.105 from spin–orbit coupling in second variation with smearing, +0.015 from removing the smearing and +0.002 from the dipolar fields between the atoms (without a sample's shape). Half the change in each element's spin–orbit energy is Fe −0.037, Co −0.068, Rh +0.205. That splits what two elements cause together equally between them, and would add up to the first part if second order were exact.", "Orbital moments are means over a site's atoms, projected on orthogonalised (Löwdin) atomic orbitals, in second variation, and positive where parallel to the atom's spin.", "The dipolar part is summed over the spin density of the run without spin–orbit coupling. It leaves out each atom's field on itself, taking an atom to be all the points that lie nearest to it.", "In its projected form, r²SCAN sees the spin density only along the direction that is being tested, so a tilt of the spins away from that direction has no exchange field. Symmetry lets the spins cant when they lie along some of these directions. The projected form leaves out the energy of that canting, which can exceed the whole anisotropy, and reverse its sign.", "The finest k-mesh has 18,522 points. The directions' energies are summed on it by tetrahedra, which have no smearing but converge more slowly with the k-mesh. The density, the spin and orbital moments and the elements' shares have a Gaussian smearing of 0.1 eV. The PAW data and the cutoff, of 561 eV, are the defaults of the DFT code.", "The remaining notes are on the crystal's structure and ground state.", "The crystal's relaxation moved far from the starting structure.", "The ground state leaves out spin–orbit coupling, which is strong on Rh, and can change or remove the moments, and with them the order and any gap."]}, "run_times": {"this_property": ["r²SCAN single point (4 atoms, 686 k-points, spin-polarised): 8 s on 4 vCPUs (Intel Xeon).", "NumPy and SciPy, dipolar sum over the spin density: 1 s on 4 vCPUs (Intel Xeon).", "r²SCAN single point with force-theorem magnetic anisotropy, continued from the converged state, 2 runs (4 atoms, 686 k-points, spin-polarised): 56 s (5,488-point k-mesh for the non-self-consistent bands) and 2.0 min (18,522-point k-mesh for the non-self-consistent bands) on 4 vCPUs (Intel Xeon).", "Together these used 12 vCPU-minutes."]}}